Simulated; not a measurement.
{"formula": "RbKEu2Bi2", "space_group": "P4mm", "property": "magnetic ordering temperature, exchange couplings and magnons", "method": {"name": "r²SCAN+U (U = 5.4 eV on Eu) linear response, with a classical Monte Carlo", "program": "The DFT code and UppASD 6.0.2", "known_error": "It gave 0.5 to 2.9 times the measured one, and came within a quarter for none."}, "notes": ["These values belong to the calculated collinear order, which may well not be the real one, and another order would have others.", "The spins are turned slightly, with all the electrons free to relax, and the energy is mapped on E = −Σ J e·e over pairs of unit vectors, so a positive J favours parallel spins.", "The model leaves out anisotropy, which can hold a collinear order against a small gain.", "The Curie–Weiss temperature is much rougher than an ordering temperature, and can have the wrong sign where couplings compete.", "A coupling's neighbours are the number of such pairs that an atom of its first site has, on average.", "With the same couplings, quantum spins S would have mean-field and Curie–Weiss temperatures (S + 1)/S times as large as these classical ones.", "The model leaves out the spins' dipolar energy, which matters where they order at a few kelvin.", "With a U the couplings and magnons may still be too strong. Classical spins order too low, which can hide that in the temperature.", "The values leave out spin–orbit coupling.", "The remaining notes are on the crystal's structure and ground state.", "r²SCAN can make the volume of a compound of divalent Eu 5% too small.", "r²SCAN puts europium's filled 4f states too high, so the real gap may be much wider than r²SCAN's.", "With spin–orbit coupling a gap in r²SCAN+rVV10 is usually too narrow, so it needn't be nearer the real one than the gap without.", "r²SCAN+rVV10 can choose the wrong magnetic order, or give one to a crystal that really has none."], "caution": "Some of these results are doubtful; see the notes after them.", "values": {"curie_temperature_K": null, "mean_field_temperature_K": null, "curie_weiss_temperature_K": -17, "model_keeps_the_order": false, "magnon_bandwidth_meV": null, "mean_spins_with_what_they_induce_μB": {"Eu": 7.0}, "chief_couplings": [{"pair": "Eu–Eu", "distance_Å": 3.9, "neighbours": 4, "J_meV": 0.97}, {"pair": "Eu–Eu", "distance_Å": 5.51, "neighbours": 4, "J_meV": -1.97}, {"pair": "Eu–Eu", "distance_Å": 8.65, "neighbours": 2, "J_meV": 0.02}, {"pair": "Eu–Eu", "distance_Å": 11.02, "neighbours": 4, "J_meV": -0.23}]}, "structure": {"cell": {"a": 5.51, "c": 8.652}, "sites": [["Rb", "1a", 0, 0, 0], ["K", "1b", 0.5, 0.5, 0.2622], ["Eu", "2c", 0.5, 0, 0.632], ["Bi", "1a", 0, 0, 0.4209], ["Bi", "1b", 0.5, 0.5, 0.8456]], "relaxed_in": "r²SCAN+rVV10", "starting_structure": "a calculated one from the Open Quantum Materials Database"}, "ground_state": {"method": "r²SCAN+rVV10", "program": "dft", "energy_above_hull_meV_per_atom": 42, "magnetic_order": "ferromagnetic", "kind_of_order_is_decided_in_this_method": false}, "notes_on_the_results": {"notes": ["Europium's couplings are weak, so they can be sensitive to the PAW data, to the U, and to the orbitals on which that acts, which here are orthogonalised pseudo-atomic ones.", "In this calculation it is an insulator.", "All of one atom's couplings add up to: Eu −4.30 meV. The model fades them out between 7 and 14 Å, and each sum is of the faded ones, though the chief couplings are given whole.", "Cooled in UppASD, the model ends in a spiral or canted state, 6.0 meV per spin below this order. In that state the Eu–Eu pairs at 3.90 Å that are parallel in this order have a mean cosine of 0.00, and the Eu–Eu pairs at 5.51 Å that are parallel in this order have a mean cosine of −1.00.", "In a classical Monte Carlo (UppASD) the cooled state orders at 12 K, against 29 K in mean field. Since that state isn't the collinear order that was calculated, neither of its temperatures is given as a value. Couplings from small turns may not hold so far from the calculated order, so they suggest only that turning some spins would lower it. In one direction its order has next to no stiffness, since its layers or chains are hardly coupled or since couplings cancel, and a lone layer or chain of such spins never quite orders. So the Monte Carlo's figure is only an estimate: the temperature at which the order spreads across the finite sample that was simulated, or across one of its layers. Whether and where the real crystal orders would depend on its anisotropy and on quantum fluctuations, which are left out.", "The response is on a k-mesh of 64 points, with a smearing of 0.05 eV.", "The remaining notes are on the crystal's structure and ground state.", "The magnetic order is undecided, since the lowest states are too close to rank with confidence.", "The gap depends on the order: in r²SCAN+rVV10 and on the same k-points, another state, with opposed spins and no net moment, has a gap that is 0.10 eV wider."]}, "run_times": {"this_property": ["r²SCAN+U single point (6 atoms, 64 k-points, spin-polarised, light settings): 11 s on 4 vCPUs (AMD EPYC).", "r²SCAN+U single point with exchange couplings (6 atoms, 64 k-points, spin-polarised): 12 min on 8 vCPUs (Intel Xeon).", "UppASD, classical Heisenberg Monte Carlo temperature scan with the model's ground state (2 spins and 78 couplings per cell, supercells of some thousands of spins): 3.1 min on 2 vCPUs (AMD EPYC).", "Together these used 1.7 vCPU-hours."]}}